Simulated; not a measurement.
{"formula": "Cs2ZnSiSe4", "space_group": "Fddd", "property": "spin–orbit splittings at the band edges", "method": {"name": "r²SCAN with spin–orbit coupling", "program": "dft", "known_error": "In our tests on 11 semiconductors with no atom heavier than tellurium, r²SCAN's split-off energies were typically 5% under the measured ones (in Carrier and Wei, arXiv:cond-mat/0403409), while its gaps are usually too narrow, and its spin splittings have had only one test against measurement (Sakano et al., arXiv:1205.3005)."}, "notes": ["The bands, and so the gap, were made self-consistent with spin–orbit coupling, with no atom moved.", "The crystal has an inversion, which with time reversal keeps every level twofold, so no band's spins are split.", "Coordinates of k are in the reciprocal axes of the conventional cell.", "The remaining notes are on the crystal's structure and ground state.", "The gap in r²SCAN+rVV10 is typically 20 to 30% too narrow, by our tests."], "values": {"r²SCAN_gap_without_the_coupling_eV": 2.92, "r²SCAN_gap_with_the_coupling_eV": 2.91, "valence_top_at": "near k = (0.55, 0.03, 0.01)", "conduction_bottom_at": "Γ", "valence_spin_splitting_meV": 0, "valence_spin_splitting_coefficient_α_eV_Å": 0, "conduction_spin_splitting_meV": 0, "conduction_spin_splitting_coefficient_α_eV_Å": 0}, "structure": {"origin_choice": 2, "cell": {"a": 6.067, "b": 13.681, "c": 25.202}, "sites": [["Cs", "16g", 0.125, 0.125, 0.303], ["Zn", "8a", 0.125, 0.125, 0.125], ["Si", "8b", 0.125, 0.125, 0.625], ["Se", "32h", 0.1031, 0.282, 0.8235]], "relaxed_in": "r²SCAN+rVV10", "starting_structure": "a calculated one from the Alexandria database"}, "ground_state": {"method": "r²SCAN+rVV10", "program": "dft", "energy_above_hull_meV_per_atom": 2, "magnetic_order": "none"}, "notes_on_the_results": {"notes": ["Without the coupling, neither edge is a threefold level that lies clear of the other bands, so no split-off energy is given."]}, "run_times": {"this_property": ["r²SCAN single point, 2 runs (16 atoms): 14 s (20 k-points) and 38 s (80 k-points) on 4 vCPUs (Intel Xeon).", "r²SCAN single point with band energies (16 atoms, 20 k-points, bands at 45 k-points): 18 s on 16 vCPUs (Intel Xeon).", "r²SCAN single point with band energies (16 atoms, 20 k-points, bands at 11 k-points): 24 s on 4 vCPUs (Intel Xeon).", "r²SCAN+SOC single point with band energies (16 atoms, 20 k-points, with a search for the band edges over many further k-points): 22 s on 16 vCPUs (Intel Xeon).", "Together these used 16 vCPU-minutes."]}}